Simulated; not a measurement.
{"formula": "GeNb3O6", "space_group": "P6_3/mcm", "property": "band gap", "method": {"name": "HSE06, without phonons or spin–orbit coupling", "program": "dft", "known_error": "In our tests HSE06 closed several narrow gaps, of up to 0.3 eV, and an optical one of 0.75 eV. A zero can also be false where the real crystal has a lower symmetry."}, "notes": ["The calculation keeps the crystal's symmetry, so it could miss a gap that needs orbitals or charges to order, or atoms to pair."], "structure": {"cell": {"a": 5.083, "c": 11.855}, "sites": [["Ge", "2b", 0, 0, 0], ["Nb", "2a", 0, 0, 0.25], ["Nb", "4c", "1/3", "2/3", 0.25], ["O", "12k", 0.3281, 0, 0.1448]], "relaxed_in": "r²SCAN", "starting_structure": "a guess, made by putting other elements into a known structure and scaling its cell"}, "values": {"band_gap_eV": 0.0}, "ground_state": {"method": "r²SCAN", "program": "dft", "energy_above_hull_meV_per_atom": 294, "band_gap_eV": 0.0, "magnetic_order": "none"}, "run_times": {"this_property": ["HSE06 single point with band energies (20 atoms, 81 k-points, bands at 5 k-points): 2.2 min on 16 vCPUs (AMD EPYC).", "HSE06 single point (20 atoms, 81 k-points): 49 s on 16 vCPUs (AMD EPYC).", "Together these used 49 vCPU-minutes."]}}